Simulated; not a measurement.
{"formula": "Co4Ni5", "space_group": "I4/mmm", "property": "optical response and colour of a metal", "method": {"name": "r²SCAN", "program": "dft", "known_error": "In our tests on 21 metals, its reflectance near 633 nm missed the measured one by 4 percentage points in the median, but by 19 to 28 in copper, TiN and AuAl₂, and in an earlier test by 38 in VN."}, "notes": ["The spectrum is that of independent particles, without local fields or spin–orbit coupling. The free electrons' damping isn't calculated, but taken as 0.1 eV. The transitions between bands are smeared by 0.1 eV, and their lifetimes, which would smooth peaks and dips, are left out.", "A reflectance is a flat surface's at normal incidence, and the colour is that of its mirror reflection in daylight. They and ε are means over polarisations. The film is free-standing and has that mean ε, and the sunlight is AM1.5G. The sphere is far smaller than the wavelength, and a value for a range is a mean over photon energy.", "These are the figures of the magnetic order that is given, and can change much with that order. The plasma energy and colour can be far off if the moments are false.", "The lowest plasmon is taken as the first energy at which ε₁ rises through zero with an ε₂ under 2, or under 5 if that zero is sharp. The strongest peak of energy loss can lie far higher. Over 8 eV ε₁ often grazes zero, so the plasmon can be many eV wide, and another zero could have counted. Its energy hasn't been tested against measurement.", "The remaining notes are on the crystal's structure and ground state.", "r²SCAN puts the magnetic metals Cr, Fe and Co too low in energy beside many of their compounds, so one that has been made can seem unstable, most of all where that element is among its competing phases.", "r²SCAN can give a metal moments that are too large, or that the real one lacks, and can choose the wrong order."], "values": {"unscreened_plasma_energy_of_free_electrons_eV": 6.68, "polarisation_of_plasmon_and_onset": "none, as they are those of the mean ε", "lowest_plasmon_eV": 11.92, "interband_onset_eV": null, "reflectance_percent": {"450 nm": 65, "550 nm": 65, "633 nm": 67, "650 nm": 68}, "permittivity_at_633_nm": {"ε1": -12, "ε2": 22}, "interband_ε2": {"0.5 eV": 93, "0.75 eV": 61, "1 eV": 43, "1.25 eV": 32, "1.5 eV": 26, "2 eV": 21, "3 eV": 14, "5 eV": 4.0}, "plasmonic_quality_−ε1/ε2_at_633_nm": 0.56, "colour_CIELAB": {"L*": 85, "a*": 1, "b*": 1, "C*": 1}, "sunlight_absorbed_by_an_opaque_piece_percent": 27, "daylight_through_a_10_nm_film_percent": 19, "width_of_hyperbolic_range_eV": 0.0, "absorption_of_a_small_sphere_in_water_um2_per_um3": {"400 to 700 nm": 13, "700 to 1350 nm": 3.2}, "mean_interband_ε2_from_800_to_2500_nm": 47}, "structure": {"cell": {"a": 7.414, "c": 3.468}, "sites": [["Co", "8i", 0.3365, 0, 0], ["Ni", "2a", 0, 0, 0], ["Ni", "8h", 0.3325, 0.3325, 0]], "relaxed_in": "r²SCAN", "starting_structure": "a calculated one from the Alexandria database"}, "ground_state": {"method": "r²SCAN", "program": "dft", "energy_above_hull_meV_per_atom": 23, "magnetic_order": "ferromagnetic"}, "notes_on_the_results": {"notes": ["The mean ε₁ first rises through zero at 6.23 eV, but with an ε₂ of 4.2 that is too damped to count as a plasmon. With such a loss a zero counts only if its width is under a fifth of its energy, and this one's width is 1.78 eV. The lowest zero that is sharp, or has little loss, is the plasmon at 11.92 eV.", "Up to 8 eV, the mean ε₂ of the transitions between bands has a local peak of 6.3 at 6.8 eV. It is already over 1 at 0.3 eV, the lowest energy that is looked at, so no onset is given. A clear window, in which it stays under 1 just above the plasmon, is looked for only where the plasmon lies under 5 eV.", "The absorption of a small sphere of it in water has no strong, clear peak between 0.5 and 5 eV, but rises to 130 μm² per μm³ by 5 eV. The sphere's plasmon needs ε₁ near −3.5 and a small ε₂."]}, "run_times": {"this_property": ["r²SCAN single point with independent-particle optics (9 atoms, 1,029 k-points, 78 empty bands, spin-polarised): 31 min on 4 vCPUs (AMD EPYC)."]}}